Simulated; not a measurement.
{"formula": "Hf5Rh6In", "space_group": "Immm", "property": "electric field gradients and quadrupole couplings", "method": {"name": "r²SCAN", "program": "dft", "known_error": "In our tests on 74 crystals, 83 quadrupole couplings of various elements lay typically 10% from the measured ones, and within 25% four times in five, though small ones can be far off."}, "notes": ["The gradients are for atoms at rest. Vzz is the tensor's principal value of largest size. A coupling is the size of eQVzz/h, for the isotope's tabulated quadrupole moment Q (Stone, IAEA, INDC(NDS)-0833, 2021). A site's number counts its element's sites in the structure's order.", "Spin–orbit coupling is left out, which can move the gradients at and beside Hf and In. In our tests it moved some heavy elements' by next to nothing, and Bi's in Bi₂Se₃ by over half."], "caution": "Some of these results are doubtful; see the notes after them.", "structure": {"cell": {"a": 4.669, "b": 6.233, "c": 14.129}, "sites": [["Hf", "2a", 0, 0, 0], ["Hf", "4i", 0, 0, 0.3379], ["Hf", "4j", 0.5, 0, 0.1648], ["Rh", "4h", 0, 0.2612, 0.5], ["Rh", "8l", 0, 0.2474, 0.1745], ["In", "2d", 0.5, 0, 0.5]], "relaxed_in": "r²SCAN", "starting_structure": "a calculated one from the Alexandria database"}, "values": {"sites": {"Hf1": {"Vzz_1e21_V_per_m2": -16.1, "asymmetry": 0.4, "isotope": "177Hf", "quadrupole_coupling_size_MHz": 1315, "highest_NQR_line_MHz": 277}, "Hf2": {"Vzz_1e21_V_per_m2": 3.96, "asymmetry": 0.73, "isotope": "177Hf", "quadrupole_coupling_size_MHz": 323, "highest_NQR_line_MHz": 65.2}, "Hf3": {"Vzz_1e21_V_per_m2": 5.04, "asymmetry": 0.83, "isotope": "177Hf", "quadrupole_coupling_size_MHz": 410, "highest_NQR_line_MHz": 81.5}, "Rh1": {"Vzz_1e21_V_per_m2": 4.4, "asymmetry": 0.09}, "Rh2": {"Vzz_1e21_V_per_m2": -0.5, "asymmetry": 0.76}, "In": {"Vzz_1e21_V_per_m2": -3.41, "asymmetry": 0.1, "Vzz_axis": "along a", "isotope": "115In", "quadrupole_coupling_size_MHz": 63.7, "highest_NQR_line_MHz": 10.6}}}, "ground_state": {"method": "r²SCAN", "program": "dft", "energy_above_hull_meV_per_atom": 43, "magnetic_order": "none"}, "notes_on_the_results": {"notes": ["By Löwdin's projections, In's p orbital along the axis of Vzz holds 0.88 electrons, and the two across it 0.84 each on average. These counts move charge from anions to cations, so they compare only between sites with like neighbours, and to about 0.03 electron. In our tests an imbalance of under 0.2 electron followed the gradient poorly.", "At Hf1, Hf2, Hf3, Rh1 and Rh2, a coarser mesh of k-points may change the gradient by up to a quarter, or by 0.04 × 10²¹ V/m² where it is small.", "Where the asymmetry is near 1, Vzz's sign and axis say little."]}, "run_times": {"this_property": ["r²SCAN single point with electric field gradients, 2 runs (12 atoms): 16 s (960 k-points) and 29 s (480 k-points) on 16 vCPUs.", "r²SCAN single point (12 atoms, 432 k-points): 1.8 min on 4 vCPUs (Intel Xeon).", "Together these used 19 vCPU-minutes."]}}